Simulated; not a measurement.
{"formula": "TaIr2Ge2", "space_group": "Pnnm", "property": "surface energy and work function", "of": {"face": "(0 3 1)", "termination": "Ir2Ge, with Ta at 0.15 Å beneath it as cut"}, "method": {"name": "r²SCAN on a slab", "program": "dft", "known_error": "In our r²SCAN tests, work functions were 0.2 eV too low on average and up to 0.7 (37 faces of 16 crystals), and five elements' mean surface energies within 21% of measurement; compounds' are untested."}, "notes": ["The surface stress is rough: in our test on one face of a metal, it went from 0.8 to 1.9 N/m with the mesh and the thickness.", "The cut breaks 9.2 Ir–Ge (2.50 to 2.60 Å), 9.2 Ir–Ir (2.84 to 2.93 Å), 9.2 Ta–Ir (2.76 to 2.87 Å), 6.1 Ta–Ge (2.88 to 2.91 Å), 3.1 Ge–Ge (2.93 Å) and 3.1 Ta–Ta (2.93 Å) bonds per nm², for the two new faces together.", "The slab is bare and stoichiometric. A learned potential (PET-OMat) chose its cut and starting positions, from which r²SCAN relaxed it. A reconstruction may have been missed, and no other thickness was tried.", "The values leave out spin–orbit coupling."], "values": {"surface_energy_J_per_m2": 1.63, "work_function_eV": 4.69, "tensile_surface_stress_averaged_over_directions_N_per_m": 3.2, "outer_atoms_move_out_from_slab_middle_A": {"Ir": {"least": -0.25, "greatest": -0.14}, "Ge": 0.1}}, "structure": {"cell": {"a": 8.516, "b": 12.573, "c": 2.928}, "sites": [["Ta", "4g", 0.1088, 0.1303, 0], ["Ir", "4g", 0.3558, 0.4434, 0], ["Ir", "4g", 0.4184, 0.2212, 0], ["Ge", "4g", 0.1154, 0.56, 0], ["Ge", "4g", 0.2911, 0.816, 0]], "relaxed_in": "r²SCAN", "starting_structure": "a calculated one from the Open Quantum Materials Database", "slab": {"atoms": 100, "thickness_A": 12.0, "surface_cell": {"a": 8.52, "b": 15.34, "gamma": 90.0}}}, "ground_state": {"method": "r²SCAN", "program": "dft", "energy_above_hull_meV_per_atom": 73, "magnetic_order": "none"}, "run_times": {"this_property": ["The learned potential PET-OMat, first guess at the structure, which DFT may not use (20 atoms): 11 s on 4 vCPUs (AMD EPYC).", "The learned potential PET-OMat, screening and relaxations of candidate slabs, 4 runs (at most 112 atoms): from 58 s (1 face) to 3.6 min (13 faces) on 16 vCPUs (AMD EPYC), summing to 7.0 min.", "r²SCAN relaxation in a fixed cell, 3 runs (cell with vacuum): from 24 s (20 atoms, 65 k-points, 6 steps) to 2.6 min (100 atoms, 15 k-points, 7 steps) on 16 vCPUs (AMD EPYC), summing to 4.1 min.", "r²SCAN single point, 6 runs: from 26 s (20 atoms, 133 k-points, cell with vacuum) to 3.5 min (100 atoms, 28 k-points, cell with vacuum) on 16 vCPUs (AMD EPYC), summing to 7.3 min.", "Together these used 4.9 vCPU-hours.", "These runs were for 3 cuts of its faces together."]}}